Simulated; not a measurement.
{"formula": "PtAu2Zn3", "space_group": "P4/mmm", "property": "orbital make-up of the electronic states", "method": {"name": "r²SCAN, with Löwdin's projections of the states", "program": "our DFT code", "known_error": "In our tests on 61 crystals, our DFT code and VASP agreed within 0.05 eV on a centre and 1 point on a share nine times in ten, but another choice of orbitals often changes a share by 10 to 60% of itself, and typically moves a centre by 0.1 eV, or by 0.3 for an early metal's d and 0.7 for a metal's p."}, "notes": ["Our DFT code projects the states on free atoms' orbitals, made orthogonal by Löwdin's method, and our own script averages over energy, so counts and shares are approximate.", "A shell's centre is the mean energy of the middle 80% of its filled states, over all its element's atoms, and its marks are the means around their 10% and 90% points. Its count includes its share of the bonds, so a formally empty shell has one too.", "In our tests against measurement (in arXiv:1505.05245 and arXiv:2007.11150), r²SCAN put the d states of Zn and Cd 1.6 to 3.2 eV too high.", "Energies are from the Fermi level, and states are counted down to −12 eV, or −17 for Zn 3d. A shell may have gaps between its marks, so its centre is a mean and needn't be a level. Weight in a distant band can pull a mark far out, and the centre too.", "Densities of states are of both spins, and are converged to about 5%, except beside narrow peaks and in dips. Those at the Fermi level are averaged over about 0.1 eV, so beside a steep edge they take in its tail.", "These states are calculated without spin–orbit coupling, which would split Au 5d and Pt 5d."], "caution": "Some of these results are doubtful; see the notes after them.", "structure": {"cell": {"a": 2.925, "c": 10.627}, "sites": [["Pt", "1a", 0, 0, 0], ["Au", "2g", 0, 0, 0.3299], ["Zn", "1d", 0.5, 0.5, 0.5], ["Zn", "2h", 0.5, 0.5, 0.1562]], "relaxed_in": "r²SCAN", "starting_structure": "a calculated one from the Alexandria database"}, "values": {"filled_shells": {"Pt 5d": {"electrons_per_atom": 9.3, "centre_eV": -3.66, "lower_mark_eV": -6.4, "upper_mark_eV": -2.0}, "Au 5d": {"electrons_per_atom": 9.8, "centre_eV": -5.23, "lower_mark_eV": -7.3, "upper_mark_eV": -3.7}, "Zn 3d": {"electrons_per_atom": 10.0, "centre_eV": -7.86, "lower_mark_eV": -8.4, "upper_mark_eV": -6.8}}, "states_at_the_fermi_level_per_eV_per_atom": 0.29, "mean_states_per_eV_per_atom_in_ranges_from_the_fermi_level": {"−1.5 to 0 eV": 0.26, "−0.3 to 0 eV": 0.26, "0 to 0.3 eV": 0.31, "0 to 1.5 eV": 0.26}, "shares_at_the_fermi_level_percent": {"Pt 5d": 20, "Au 5d": 9, "Zn 3d": 1, "the rest": 70}, "states_at_the_fermi_level_per_eV_per_atom_of_its_element": {"Pt 5d": 0.35, "Au 5d": 0.075, "Zn 3d": 0.006}}, "ground_state": {"method": "r²SCAN", "program": "our DFT code", "energy_above_hull_meV_per_atom": 22, "magnetic_order": "none"}, "notes_on_the_results": {"notes": ["Within 1.5 eV of the Fermi level the density of states, per eV and atom and averaged over about 0.1 eV, is highest (0.31) at +0.15 eV. Within 1.5 eV of the Fermi level it is lowest (0.20) at +1.35 eV.", "The rest of the states lies in shells that aren't named, such as most elements' outer s, or in no orbital, as between the atoms. At the Fermi level it is so large that the named shells are a poor description. Most metals' empty p shells aren't projected on, so their neighbours' counts and shares take in part of that weight."]}, "run_times": {"this_property": ["Our DFT code, r²SCAN single point with density of states (6 atoms, 576 k-points, 3,388-point k-mesh for the density of states): 36 s on 4 vCPUs (AMD EPYC)."]}}